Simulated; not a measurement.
{"formula": "AgCrHfS4", "space_group": "Cm", "property": "band gap and magnetic moments under pressure", "method": {"name": "r²SCAN, from cells of slightly less and more volume with the shape and atoms relaxed, at 0 K", "program": "dft", "known_error": "In our tests of r²SCAN on nine mostly stiff crystals without moments, the gap's dE/d ln V was on average 1.0 eV from the measured one and its dE/dP 7 meV per GPa, though a soft crystal's error per GPa can be many times that, and those tests say nothing of a magnet's slopes."}, "notes": ["The slopes leave out spin–orbit coupling, which can change them.", "The remaining notes are on the crystal's structure and ground state.", "r²SCAN can choose the wrong magnetic order, or give one to a crystal that really has none."], "caution": "Some of these results are doubtful; see the notes after them.", "values": {"gap_slope_with_pressure_meV_per_GPa": null, "gap_slope_with_log_volume_eV": null, "least_direct_gap_slope_with_log_volume_eV": 0.41, "log_moment_slope_with_log_volume": 0.17, "hydrostatic_bulk_modulus_GPa": 45.8}, "structure": {"cell": {"a": 14.418, "b": 3.602, "c": 6.129, "beta": 116.98}, "sites": [["Ag", "2a", 0, 0, 0], ["Cr", "2a", 0.2532, 0, 0.2894], ["Hf", "2a", 0.7467, 0, 0.767], ["S", "2a", 0.135, 0, 0.4822], ["S", "2a", 0.358, 0, 0.0694], ["S", "2a", 0.6464, 0, 0.0186], ["S", "2a", 0.8591, 0, 0.5501]], "relaxed_in": "r²SCAN", "starting_structure": "a calculated one from the Materials Project"}, "ground_state": {"method": "r²SCAN", "program": "dft", "energy_above_hull_meV_per_atom": 27, "band_gap_eV": 1.2, "band_gap_with_spin_orbit_eV": 1.18, "magnetic_order": "antiferromagnetic"}, "notes_on_the_results": {"notes": ["With 2% less and more volume (steps of 0.02 in ln V), and the shape and atoms relaxed, in the same magnetic order, the pressure changes by +1.05 and −0.78 GPa, which is a bulk modulus of 45.8 GPa. Each 1% of volume changes a by 0.95%, b by 0.20% and c by 0.19%, and the angles too.", "The r²SCAN gap changes by −8 meV when squeezed and by +18 meV when stretched. Those make no single slope. The squeezed side alone gives a dE/d ln V of 0.40 eV and the stretched side 0.92, and neither counts as a result.", "The least direct gap changes by −5 meV when squeezed and by +11 meV when stretched, so its dE/d ln V is 0.41 eV and its dE/dP is −9.0 meV per GPa. The two sides differ, so that slope is rough.", "The integral of the spin density's size, which is 0.50 μB per atom, changes by −0.34% when squeezed and by +0.32% when stretched, so d ln m/d ln V is 0.17.", "A slope of under 1 eV in the volume is within the method's error, so even its sign is unsure.", "The remaining notes are on the crystal's structure and ground state.", "Another structure of this formula, one from the Materials Project in space group Imma, lies 23 meV per atom below the crystal.", "Without a U, the gap in r²SCAN of a compound with moments on an open d shell can be several times too narrow."]}, "run_times": {"this_property": ["r²SCAN relaxation in a fixed cell, 9 runs (14 atoms, 144 k-points, spin-polarised): from 23 s (3 steps) to 42 s (5 steps) on 16 vCPUs (AMD EPYC), summing to 5.1 min.", "r²SCAN single point with band energies, 3 runs (14 atoms, 144 k-points, bands at 39 k-points, spin-polarised): 12 to 24 s each on 16 vCPUs (AMD EPYC), summing to 60 s.", "Together these used 98 vCPU-minutes."]}}